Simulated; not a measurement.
{"formula": "ZrZn2", "space_group": "Fd-3m", "property": "the elastic constants, and the bulk, shear and Young's moduli, in a hybrid", "method": {"name": "small strains in a hybrid, starting from the crystal as relaxed in B3LYP", "program": "dft", "run_in": "B3LYP", "in_general": "The crystal is strained slightly along each independent direction, in the hybrid that relaxed it and its own magnetic order. Each cell's atoms are relaxed on a coarse k-mesh, and r²SCAN's change of stress on a fine one corrects for that, except in a magnetic or correlated insulator, or where a strain nearly closes r²SCAN's gap. The moduli are Hill's means at 0 K. The DFT code relaxes the crystal and each strained cell's atoms, and gives the stresses. Our own scripts combine them and fit the constants.", "caveats": ["Those differ slightly, which adds to the error of any difference between the runs, and can by itself fail a check."]}, "caution": "Some of these results are doubtful; see the notes after them.", "values": {"bulk_modulus_in_GPa": 98, "shear_modulus_in_GPa": 61, "Young's_modulus_in_GPa": 152}, "structure": {"origin_choice": 2, "cell": {"a": 7.478}, "sites": [["Zr", "8a", 0.125, 0.125, 0.125], ["Zn", "16d", 0.5, 0.5, 0.5]], "relaxed_in": "B3LYP", "starting_structure": "a measured one from the Crystallography Open Database"}, "notes_on_the_results": {"notes": ["The DFT code strained the relaxed crystal in B3LYP. Its largest moment is 0.65 μB. Its stresses are corrected for a coarse k-mesh by runs of r²SCAN. r²SCAN has next to no gap there, so that correction is rough. With unscreened exchange a metal's shear constants may be further off. HSE06 is poor for d metals. In a magnetic alloy or element, B3LYP has several states of the d orbitals, and one of lower symmetry may lie below this one. In our tests in HSE06 one did in four of eight such metals, by 0.04 to 0.21 eV per atom.", "Elastic constants in GPa (atoms relaxed under strains of about 2%): C₁₁ = 173, C₁₂ = 60.5, C₄₄ = 64.5.", "A polycrystal, by Hill's mean: bulk modulus 98.1 GPa, shear modulus 61.1 GPa, Young's modulus 152 GPa, Poisson's ratio 0.24.", "With 216 k-points on the coarse mesh in place of 125, the bulk and shear moduli are 97.8 and 60.1 GPa, and single strains' stiffnesses move by up to 4%.", "Held at the hybrid's lattice and not its own, and with its atoms relaxed, r²SCAN gives a bulk modulus of 90.6 GPa and a shear modulus of 63.1 GPa."], "on_the_method": {"caveats": ["The DFT code strained the relaxed crystal in B3LYP. Its largest moment is 0.65 μB. Its stresses are corrected for a coarse k-mesh by runs of r²SCAN.", "With 216 k-points on the coarse mesh in place of 125, the bulk and shear moduli are 97.8 and 60.1 GPa, and single strains' stiffnesses move by up to 4%.", "r²SCAN has next to no gap there, so that correction is rough. With unscreened exchange a metal's shear constants may be further off. HSE06 is poor for d metals. In a magnetic alloy or element, B3LYP has several states of the d orbitals, and one of lower symmetry may lie below this one. In our tests in HSE06 one did in four of eight such metals, by 0.04 to 0.21 eV per atom."]}}, "run_times": {"this_calculation": ["r²SCAN relaxation in a fixed cell for the elastic constants, 3 runs (6 atoms, 13×13×13 k-mesh, spin-polarised): from 10 s (1 step) to 2.1 min (3 steps) on 16 vCPUs, summing to 3.1 min.", "B3LYP relaxation in a fixed cell for the elastic constants, 3 runs (6 atoms, 5×5×5 k-mesh, spin-polarised): from 48 s (1 step) to 3.0 min (3 steps) on 16 vCPUs (Intel Xeon), summing to 6.8 min.", "r²SCAN single point for the elastic constants, 5 runs (6 atoms, spin-polarised): from 4 s (5×5×5 k-mesh) to 6 s (6×6×6 k-mesh) on 4 vCPUs (AMD EPYC), summing to 26 s.", "r²SCAN single point for the elastic constants (6 atoms, 13×13×13 k-mesh, spin-polarised): 20 s on 4 vCPUs (AMD EPYC).", "r²SCAN single point for the elastic constants, 2 runs (6 atoms, 13×13×13 k-mesh, spin-polarised): 24 to 83 s each on 16 vCPUs.", "B3LYP single point for the elastic constants, 2 runs (6 atoms, 6×6×6 k-mesh, spin-polarised): 89 s to 3.5 min each on 16 vCPUs (AMD EPYC).", "Together these used 4.5 vCPU-hours."]}}